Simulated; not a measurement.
{"material": "amorphous SiO₂/largely crystalline HfO₂ with an oxide layer of 50% Be and 50% Sn", "family": "dipole layers between amorphous silica and largely crystalline hafnia", "design": {"dopant": "Sn", "codopant": "Be", "share": 50}, "added_cations_1e14_per_cm2": {"Be": 3.63, "Sn": 3.63}, "method": "Learned potentials made this structure. NEP89 quenched the two films, and PET-MAD relaxed them, and then, with every mass set to 25 u, melted the middle of the stack at 5000 K, held it at 3200 K for 4.5 ps, cooled it to 1400 K in 9 ps and then to 100 K, and relaxed it. r²SCAN at 500 eV (PAW, Γ point, dipole correction) then relaxed it for up to 12 steps, towards 0.12 eV/Å. Atoms tagged 0 stayed where the potentials put them, and those tagged 2 moved as one body. The undoped stacks' and crystalline oxides' values were calculated beforehand in the DFT code, with the same PAW files. A threshold shift is the vacuum step of a blank, which is the same stack with a layer of HfO₂, less this stack's.", "check_against_measurements": "This method missed its check: for six elements, differences between mean shifts were 0.32 V off, where 0.25 was allowed and predicting no change gives 0.44. That supports a large change's direction, and not its size. The other quantities are unchecked. No measured shift was compared for Be. No measured shift was compared for Sn.", "limits": "There is no silicon channel, gate metal or fixed charge, and the layer was put at the interface by hand. The potentials have no explicit long-range electrostatics. PET-MAD's energies favour large dipoles more than r²SCAN's do, so it probably exaggerates differences between layers. The slab's free faces can set its gap. The melt's height is fixed by an assumed volume for each oxide, which the added thickness mostly repeats.", "note": "This is one small glass. Its step scatters from glass to glass by 0.6 to 1.2 V, depending on the layer, so only the mean of many is a prediction. A state's shares are as the DFT code divides it among the atoms, and another division would give other shares.", "zero_of_the_shifts": "The blank only adds HfO₂ to HfO₂, which should shift nothing, yet its vacuum step lies 0.26 ± 0.05 V from that of the stack with no layer, for an unknown cause. So the zero of these shifts is unsure by about that much, and those from the blank were mostly more negative than the measured ones.", "threshold_shift_of_all_cells_V": {"mean": -0.002, "standard_error": 0.074, "cells": 120, "mean_from_the_stack_with_no_layer": 0.257}, "r2SCAN": {"vacuum_step_hafnia_less_silica_eV": -1.572, "slab_gap_eV": 3.507, "highest_filled_state_shares": {"O": 0.93, "Si": 0.0, "Hf": 0.05, "Sn": 0.0, "Be": 0.02}, "lowest_empty_state_shares": {"O": 0.6, "Si": 0.04, "Hf": 0.05, "Sn": 0.3, "Be": 0.01}, "threshold_shift_V": 0.001, "largest_force_left_eV_per_angstrom": 0.114, "dopants": {"Be": {"effective_coordination_number": 3.54, "oxygen_bond_angstrom": 1.6, "share_of_its_oxygens_on_Si": 0.43, "share_of_its_oxygens_on_Hf": 0.71}, "Sn": {"effective_coordination_number": 4.46, "oxygen_bond_angstrom": 1.994, "share_of_its_oxygens_on_Si": 0.65, "share_of_its_oxygens_on_Hf": 0.29}}, "Si_O_Si_bridges": 39, "oxygens_on_one_Si": 18, "O_O_bonds": 0}, "structure_from_the_learned_potentials": {"cell_angstrom": [10.5, 10.5, 28.0], "elements": "O Si Si O O Si Si O O Si O O O O O O Si Si O O O O O Si O O O O O Si O O Si Si Si O O O O O Si O Si O O Si O Si O O O O O O Si Si Si O Si O Si O O O O O Si Si Si O O O O O O O Hf O O Hf Hf O Hf O Hf O O Hf O O O Hf O O Hf O Hf O O Hf O O O O Hf O O O Hf Hf O O O Hf O Hf O Hf O O O Hf O Hf O Hf O O O Hf O O Hf O O Hf O Hf O O O Hf O O O O O Sn O O Sn O O O O O Sn Be Sn Be O O Be Be", "tags": "01110110100100100000110011110000010110001101001101000110001101001101100012212112121121211212222111121122221221122221211121122112121112212211212211111111111111111111", "positions_angstrom": [[3.617, 1.126, 7.15], [0.323, 9.718, 12.198], [8.042, 0.248, 11.452], [8.046, 0.95, 9.99], [2.63, 7.328, 5.323], [8.582, 6.394, 12.634], [1.387, 1.345, 10.536], [6.095, 4.151, 5.56], [9.915, 5.79, 13.243], [1.507, 3.139, 5.946], [9.418, 0.23, 5.777], [1.918, 8.144, 9.797], [2.141, 4.634, 5.707], [0.182, 6.115, 5.769], [6.106, 3.158, 10.009], [10.441, 2.784, 5.614], [6.279, 2.517, 5.75], [1.749, 6.162, 6.099], [7.219, 9.412, 6.628], [8.988, 1.961, 7.7], [1.508, 10.442, 11.346], [8.138, 1.376, 12.629], [2.459, 2.173, 5.049], [8.832, 9.543, 6.73], [5.805, 2.81, 14.207], [4.631, 8.567, 10.835], [0.568, 6.014, 10.432], [2.759, 6.503, 11.718], [9.32, 8.074, 6.333], [2.61, 7.685, 8.419], [4.846, 8.746, 6.09], [6.202, 2.205, 7.349], [6.778, 5.261, 6.55], [9.542, 6.119, 16.653], [9.443, 6.507, 6.705], [0.167, 1.261, 9.51], [6.72, 9.865, 11.711], [1.699, 2.822, 7.541], [9.465, 6.393, 8.336], [7.808, 2.2, 5.298], [1.467, 7.216, 11.049], [5.321, 8.309, 13.385], [3.26, 8.761, 5.866], [8.832, 4.434, 9.983], [5.09, 1.649, 5.034], [9.194, 1.832, 6.075], [2.723, 1.674, 9.66], [5.216, 9.378, 12.119], [9.324, 9.931, 8.228], [8.673, 6.729, 10.995], [3.969, 6.852, 8.732], [2.619, 8.9, 7.344], [6.53, 4.688, 8.05], [9.38, 9.827, 11.464], [3.134, 5.315, 12.727], [3.077, 2.262, 8.177], [6.088, 8.315, 6.996], [6.265, 6.781, 6.506], [9.555, 5.885, 9.879], [0.921, 2.395, 11.685], [3.602, 1.123, 5.519], [3.287, 3.803, 12.197], [8.343, 5.433, 6.206], [1.749, 6.509, 7.707], [8.188, 7.814, 13.287], [1.896, 5.074, 13.83], [5.746, 3.326, 8.427], [9.244, 0.911, 8.895], [5.144, 7.474, 9.715], [5.972, 8.356, 8.629], [3.092, 10.142, 5.016], [4.138, 3.494, 8.277], [4.543, 5.688, 13.436], [0.275, 7.893, 20.96], [0.324, 9.644, 22.915], [9.482, 7.347, 17.782], [1.689, 9.642, 21.44], [4.588, 1.244, 16.536], [6.8, 2.868, 19.062], [6.938, 2.635, 21.459], [8.057, 2.833, 17.466], [5.527, 0.89, 20.97], [4.805, 1.16, 14.428], [1.938, 7.817, 17.428], [9.53, 4.386, 22.551], [7.392, 5.202, 12.675], [8.382, 9.64, 22.98], [0.475, 4.214, 18.8], [8.244, 6.342, 15.779], [8.05, 4.385, 21.172], [0.153, 10.441, 13.66], [6.938, 6.136, 21.458], [3.125, 9.64, 22.975], [8.384, 6.14, 22.98], [1.689, 2.641, 21.438], [9.827, 9.783, 18.515], [5.271, 7.87, 18.874], [4.243, 2.774, 18.494], [8.352, 1.758, 15.64], [6.941, 9.637, 21.454], [5.954, 6.704, 15.194], [4.439, 9.652, 18.524], [5.568, 2.636, 22.931], [5.523, 4.385, 20.972], [1.688, 6.142, 21.44], [2.804, 7.892, 21.156], [4.191, 6.173, 18.186], [8.053, 7.887, 21.167], [9.528, 7.888, 22.55], [5.414, 4.538, 18.758], [1.151, 6.075, 19.315], [5.524, 7.881, 20.972], [8.383, 2.635, 22.984], [9.53, 0.889, 22.549], [5.569, 6.134, 22.931], [0.666, 8.052, 18.816], [0.273, 4.391, 20.959], [5.324, 0.895, 18.485], [1.667, 9.724, 19.393], [6.621, 7.71, 17.37], [0.325, 2.641, 22.916], [2.978, 2.595, 16.8], [6.523, 6.102, 19.403], [4.271, 4.389, 22.553], [5.568, 9.638, 22.921], [5.552, 4.612, 14.889], [9.633, 2.383, 18.497], [2.807, 0.89, 21.154], [3.965, 4.376, 15.953], [4.272, 7.888, 22.553], [6.832, 9.448, 19.348], [6.309, 10.371, 14.9], [0.618, 0.873, 18.774], [2.802, 4.394, 21.156], [0.324, 6.14, 22.917], [8.118, 9.078, 17.858], [0.278, 0.895, 20.958], [4.273, 0.888, 22.551], [0.436, 6.088, 15.801], [1.547, 2.63, 19.399], [8.055, 0.888, 21.164], [2.636, 6.188, 16.615], [3.126, 2.641, 22.967], [3.126, 6.143, 22.972], [4.422, 0.15, 12.732], [5.865, 6.259, 10.438], [0.757, 8.15, 12.176], [6.984, 8.422, 14.657], [0.174, 2.995, 14.417], [3.368, 7.162, 15.167], [1.821, 3.003, 13.313], [1.81, 4.268, 17.317], [9.376, 4.682, 17.492], [1.58, 1.256, 17.128], [6.545, 4.59, 16.896], [8.272, 9.451, 15.898], [7.027, 4.726, 10.761], [6.862, 6.358, 16.512], [9.499, 1.525, 14.013], [4.584, 7.124, 14.251], [7.147, 0.756, 17.485], [2.946, 2.075, 14.685], [7.45, 0.405, 15.902], [0.48, 5.676, 14.263]]}, "structure_after_r2SCAN": {"cell_angstrom": [10.5, 10.5, 28.0], "elements": "O Si Si O O Si Si O O Si O O O O O O Si Si O O O O O Si O O O O O Si O O Si Si Si O O O O O Si O Si O O Si O Si O O O O O O Si Si Si O Si O Si O O O O O Si Si Si O O O O O O O Hf O O Hf Hf O Hf O Hf O O Hf O O O Hf O O Hf O Hf O O Hf O O O O Hf O O O Hf Hf O O O Hf O Hf O Hf O O O Hf O Hf O Hf O O O Hf O O Hf O O Hf O Hf O O O Hf O O O O O Sn O O Sn O O O O O Sn Be Sn Be O O Be Be", "tags": "01110110100100100000110011110000010110001101001101000110001101001101100012212112121121211212222111121122221221122221211121122112121112212211212211111111111111111111", "positions_angstrom": [[3.617, 1.126, 7.15], [0.424, 9.582, 12.113], [8.16, 0.164, 11.393], [8.091, 0.942, 9.979], [2.63, 7.328, 5.323], [8.747, 6.276, 12.605], [1.438, 1.249, 10.507], [6.095, 4.151, 5.56], [10.087, 5.62, 13.144], [1.507, 3.139, 5.946], [9.418, 0.23, 5.777], [1.899, 8.102, 9.787], [2.141, 4.634, 5.707], [0.182, 6.115, 5.769], [6.123, 3.157, 10.005], [10.441, 2.784, 5.614], [6.279, 2.517, 5.75], [1.749, 6.162, 6.099], [7.219, 9.412, 6.628], [8.988, 1.961, 7.7], [1.586, 10.312, 11.236], [8.308, 1.273, 12.576], [2.459, 2.173, 5.049], [8.832, 9.543, 6.73], [6.056, 2.721, 13.959], [4.662, 8.518, 10.817], [0.65, 5.888, 10.368], [2.87, 6.416, 11.604], [9.32, 8.074, 6.333], [2.61, 7.685, 8.419], [4.846, 8.746, 6.09], [6.202, 2.205, 7.349], [6.778, 5.261, 6.55], [9.816, 6.048, 16.471], [9.443, 6.507, 6.705], [0.197, 1.258, 9.506], [6.849, 9.766, 11.625], [1.699, 2.822, 7.541], [9.465, 6.393, 8.336], [7.808, 2.2, 5.298], [1.532, 7.096, 10.999], [5.534, 8.222, 13.283], [3.26, 8.761, 5.866], [8.884, 4.345, 9.921], [5.09, 1.649, 5.034], [9.194, 1.832, 6.075], [2.757, 1.642, 9.647], [5.349, 9.304, 12.052], [9.324, 9.931, 8.228], [8.763, 6.61, 10.965], [3.969, 6.852, 8.732], [2.619, 8.9, 7.344], [6.53, 4.688, 8.05], [9.492, 9.737, 11.364], [3.324, 5.227, 12.576], [3.077, 2.262, 8.177], [6.088, 8.315, 6.996], [6.265, 6.781, 6.506], [9.627, 5.788, 9.828], [1.009, 2.229, 11.74], [3.602, 1.123, 5.519], [3.416, 3.72, 12.011], [8.343, 5.433, 6.206], [1.749, 6.509, 7.707], [8.412, 7.723, 13.215], [2.122, 4.988, 13.72], [5.746, 3.326, 8.427], [9.274, 0.912, 8.882], [5.169, 7.44, 9.695], [5.972, 8.356, 8.629], [3.092, 10.142, 5.016], [4.138, 3.494, 8.277], [4.768, 5.568, 13.224], [0.634, 7.803, 20.705], [0.683, 9.555, 22.66], [9.784, 7.283, 17.572], [2.049, 9.553, 21.185], [4.922, 1.19, 16.393], [7.157, 2.777, 18.848], [7.298, 2.546, 21.204], [8.394, 2.78, 17.249], [5.886, 0.801, 20.715], [5.061, 1.098, 14.306], [2.301, 7.754, 17.208], [9.89, 4.297, 22.296], [7.515, 5.112, 12.659], [8.742, 9.55, 22.725], [0.794, 4.121, 18.568], [8.532, 6.223, 15.575], [8.409, 4.296, 20.917], [0.299, 10.294, 13.576], [7.298, 6.047, 21.203], [3.484, 9.551, 22.72], [8.744, 6.05, 22.725], [2.049, 2.552, 21.182], [10.172, 9.71, 18.256], [5.612, 7.787, 18.627], [4.592, 2.699, 18.352], [8.596, 1.713, 15.451], [7.301, 9.548, 21.199], [6.212, 6.587, 15.006], [4.786, 9.571, 18.32], [5.928, 2.546, 22.676], [5.882, 4.296, 20.717], [2.048, 6.053, 21.185], [3.164, 7.803, 20.901], [4.534, 6.089, 17.96], [8.412, 7.798, 20.912], [9.888, 7.799, 22.295], [5.754, 4.455, 18.519], [1.499, 5.987, 19.053], [5.884, 7.792, 20.716], [8.742, 2.546, 22.729], [9.89, 0.8, 22.294], [5.928, 6.045, 22.676], [1.003, 7.974, 18.561], [0.632, 4.302, 20.704], [5.686, 0.807, 18.31], [2.006, 9.638, 19.149], [6.94, 7.664, 17.085], [0.685, 2.552, 22.661], [3.306, 2.529, 16.682], [6.88, 6.023, 19.142], [4.631, 4.3, 22.297], [5.927, 9.549, 22.666], [5.87, 4.516, 14.656], [9.986, 2.304, 18.251], [3.166, 0.801, 20.899], [4.308, 4.284, 15.786], [4.631, 7.799, 22.297], [7.18, 9.346, 19.117], [6.556, 10.298, 14.773], [0.959, 0.782, 18.525], [3.162, 4.305, 20.901], [0.684, 6.05, 22.662], [8.455, 9.034, 17.614], [0.637, 0.806, 20.703], [4.632, 0.799, 22.296], [0.711, 6.028, 15.637], [1.909, 2.549, 19.137], [8.415, 0.799, 20.909], [2.929, 6.088, 16.415], [3.485, 2.552, 22.712], [3.485, 6.053, 22.717], [4.57, 0.073, 12.664], [5.934, 6.234, 10.4], [0.831, 8.008, 12.145], [7.193, 8.368, 14.549], [0.431, 2.895, 14.371], [3.615, 7.042, 14.945], [2.06, 2.92, 13.245], [2.098, 4.175, 17.066], [9.67, 4.621, 17.319], [1.938, 1.136, 16.898], [6.884, 4.487, 16.673], [8.585, 9.418, 15.658], [7.099, 4.703, 10.719], [7.156, 6.25, 16.29], [9.764, 1.453, 13.847], [4.842, 6.993, 14.063], [7.487, 0.641, 17.301], [3.229, 2.025, 14.57], [7.746, 0.346, 15.715], [0.706, 5.588, 14.124]]}, "run_times": ["melt and quench of 2 cells with the learned potential PET-MAD, 64 runs (164 atoms): 2,167 to 7,486 s each on 4 vCPUs (AMD EPYC, Intel Xeon).", "r²SCAN relaxation, 128 runs (164 atoms): 135 to 988 s each on 16 vCPUs (AMD EPYC, Intel Xeon).", "HSE06 single point, 4 runs (164 atoms): 730 to 1,393 s each on 16 vCPUs (AMD EPYC, Intel Xeon)."]}